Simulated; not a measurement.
{"fragment": "Al(CH3)2", "formula": "AlC2H6", "covered_by": "C*, 12 in the cell, or 8.6 a nm²", "face": "Al₃Ta(110)", "about": "Part of a network of reactions for the thermal atomic layer deposition of Al3Ta on itself. The slab was cut from the crystal at rev-vdW-DF2's lattice (a = 3.846, c = 8.550 Å), and is 8.1 Å thick, with its lowest 57% of atoms held and Al outermost. In rev-vdW-DF2 it had the lowest surface energy of 23 endings of 9 low-index faces that aren't polar, each in its smallest cell, at chemical potentials midway between those of the film's equilibria with its two neighbouring solids. In rev-vdW-DF2's tests of this slab with Cl, CO and an adatom, a finer k-mesh than the energies' moved an energy of adsorption by up to 0.01 eV (0.7%), a wider cell (where the site was the same) by 0.01 eV (0.6%), and more held layers by 0.04 eV (2.3%), where the percentages are of those energies' mean size.", "method": "Plane-wave PAW DFT in our DFT code. rev-vdW-DF2 made the structures and vibrations, from starts that learned potentials proposed, and r²SCAN+rVV10, optB88-vdW and RPBE are single points on those structures. optB88-vdW is close kin to rev-vdW-DF2, so their agreement shows little. RPBE has no dispersion, so it binds large fragments too weakly, to the slab and to each other. A star marks what is adsorbed. Energies are electronic, with no zero-point energy unless they say so. PET-MAD ran with D3 dispersion. The slab is Al66Ta18, with its lowest 48 atoms held, in a cell of 1.40 nm² by 25 Å, with a dipole correction. Its k-mesh is 2×2 shifted for structures and 3×3 for energies, which are extrapolated from a Gaussian smearing of 0.2 eV. Each energy had a search for lower electronic states. rev-vdW-DF2's also tested for a magnet, and the other methods have spin only where it found one. In a bond or a structure the slab's atoms are marked (s) and the layer's (l), and z is from the slab's highest atom under the layer alone. Atoms count as bonded within 1.22 times the sum of their covalent radii plus 0.1 Å, and hollows of different stacking aren't told apart. Wavenumbers are with the slab held still, so by the reduced mass the stretch of a bond to one of its atoms is too low, by up to about half where that atom is much the lighter. The layer is held still too, so the stretch of a heavy atom's bond to one of its light atoms can be several times too low. The layer's copies are spectators, and whatever the equation names is added to them. Every structure has that same count, which stay whole on the slab but are arranged anew, and its energy is taken against the layer alone, as its own search arranged it, which needn't be the lowest way. What is added can squeeze the spectators into the rest of a small cell, which can cost more than on a wide face at this coverage. Only a metal atom that is added, bare or in a complex, may bond to spectators, and not if one of its ligands is their like. Any other bond to one counts as another species, and so as another step. Whether such a layer would form, or last at a process's temperature, isn't tested here.", "the_layer_alone_in_rev-vdW-DF2": {"copies_by_their_bonds": {"C to 4 Al and 1 Ta": 6, "C to 3 Al and 1 Ta": 3, "C to 4 Al and 2 Ta": 1, "C to 5 Al and 2 Ta": 1, "C to 5 Al and 1 Ta": 1}, "copies_under_a_slab_atom": 8, "it_rebuilds_the_face": "It moves atoms of the slab by up to about 1.7 Å."}, "known_errors": ["Against 9 binding energies of H, O and small molecules on Ru, Rh and Ir, derived from measurements, the mean absolute error was 0.33 eV (29% of the mean size) in rev-vdW-DF2, 0.49 (43%) in r²SCAN+rVV10, 0.33 (29%) in optB88-vdW and 0.29 (25%) in RPBE. In rev-vdW-DF2, all of them were too strong. RPBE's error is mostly that of NH₃ and two alkanes, which it binds too weakly or not at all. In rev-vdW-DF2, 7 differences between them of over 0.2 eV (0.61 on average) were 25% off, and 100% had the right sign. So rev-vdW-DF2 missed our pass mark (0.2 eV and 25%, with differences under 50% off and 85% right in sign). Trends between faces are barely tested. No measured case had a halogen, a precursor or a large ligand, or was on Mo or a compound.", "In all 26 whole reactions that were checked against tabulated enthalpies (of metal halides, carbonyls and RuO₄), all four methods put the way from the gaseous precursor to the film too far uphill, by a mean 1.6 to 1.9 eV a molecule (47% to 57% of the mean size). Their spread doesn't show this error, and how it's shared among the steps is unknown.", "That check is of clean faces. Among spectators only two values were checked, water's binding among O on Ru and CO's barrier to burning among O on Rh (with 0.44 of a layer, against the measured 0.5), and the mean absolute error was 0.18 eV (20% of the mean size) in rev-vdW-DF2, 0.33 (37%) in r²SCAN+rVV10, 0.18 (21%) in optB88-vdW and 0.27 (30%) in RPBE. These are too few for a pass.", "A lower arrangement may exist. A fragment that is no step's reactant has seldom had such a start.", "Of 161 random states and tops on covered faces, a search twice as long from another seed found one lower by over 0.1 eV for 29 (18%), by 1.12 eV at most, and only a higher one for 25. It found one for 1 of the 2 that had none.", "In 14 random cases with no spin in the narrower cells, VASP's r²SCAN+rVV10 gave the saddles' heights over their two ends within 0.008 eV of this program's on average (1.0% of their mean size), and 0.04 eV at worst."], "search": "The learned potential PET-MAD relaxed 124 starts, and then 64 changes to the lowest. Some were set aside, as two spectators came within bonding distance (75 starts); it broke up (24 starts); one of the slab's atoms left its site (1 start). Another learned potential relaxed the lowest again. DFT relaxed 5 of the proposed structures.", "reaction": "Al(solid) + 2 CH4(g) → Al(CH3)2* + H2(g)", "its_energy_eV": {"covered": {"rev-vdW-DF2": -0.91, "r²SCAN+rVV10": -1.02, "optB88-vdW": -1.05, "RPBE": -0.25, "range": "0.80 eV, 99% of their mean size (0.14 eV without RPBE)", "signs": "agree"}, "clean": {"rev-vdW-DF2": 0.68, "r²SCAN+rVV10": 0.72, "optB88-vdW": 0.55, "RPBE": 1.28}}, "rise_from_the_clean_face_eV": {"rev-vdW-DF2": -1.59, "r²SCAN+rVV10": -1.75, "optB88-vdW": -1.6, "RPBE": -1.53, "range": "0.22 eV, 14% of their mean size (0.16 eV without RPBE)", "signs": "agree"}, "in_rev-vdW-DF2": {"bonded": "Al to 4 Al; C to 1 Al; Al to a spectator's C (×2)", "bonded_on_the_clean_face": "Al to 4 Al and 1 Ta", "bonds_to_the_slab_Å": {"Al1–Al(s)": [2.8, 2.85, 2.98, 3.0], "C6–Al(s)": [2.1]}, "own_bonds_Å": {"Al1–C2": 1.97, "C2–H3": 1.1, "C2–H4": 1.1, "C2–H5": 1.1, "Al1–C6": 2.26, "C6–H7": 1.1, "C6–H8": 1.11, "C6–H9": 1.11}, "bader_charge_e": "not given, as its basins were doubtful", "work_function_eV": {"the_layer_alone": 4.21, "with_it": 4.19}, "to_the_nearest_spectators_Å": ["Al1–C(l) 1.99", "Al1–C(l) 2.04", "H8–C(l) 3.28"], "structure_Å": "Al1 0.00 0.00 0.74; C2 0.31 0.32 2.66; H3 1.19 -0.24 3.02; H4 -0.55 0.01 3.27; H5 0.50 1.39 2.88; C6 -0.88 -2.06 1.04; H7 -1.66 -1.65 1.71; H8 -1.18 -3.11 0.85; H9 0.06 -2.19 1.62; Al(s) 0.21 0.66 -1.98; Al(s) 2.38 1.63 -0.10; Al(s) -1.15 -1.91 -1.04; Al(s) -0.19 2.79 -0.27; C(l) -1.25 1.07 -0.39; C(l) 1.50 -0.17 -0.64; C(l) -0.43 -5.59 -1.16"}, "notes_on_the_results": {"doubts": ["Al(CH3)2*, with the layer, moves an atom of the slab by about 1.36 Å, so it doesn't simply lie on the face as that was cut."]}, "run_times": ["a search for a fragment's layers with the learned potential PET-MAD (102 atoms): 2,537 s on 16 vCPUs (AMD EPYC).", "anneals by molecular dynamics, and relaxations with a learned potential, and not DFT (96 atoms): 113 s on one shared H100.", "relaxations with a learned potential, and not DFT, 2 runs (96 to 105 atoms): 2 s each on one shared H100.", "rev-vdW-DF2 relaxation of a slab in our DFT code, 10 runs (96 to 105 atoms): 108 to 411 s each on 16 vCPUs (AMD EPYC, Intel Xeon).", "rev-vdW-DF2 single point on a slab in our DFT code, with a search for lower electronic states, 4 runs (96 to 105 atoms): 90 to 846 s each on 16 vCPUs (AMD EPYC, Intel Xeon).", "a search for a fragment's poses with the learned potential PET-MAD (93 atoms): 493 s on 16 vCPUs (Intel Xeon).", "a search for a fragment's poses among spectators with the learned potential PET-MAD (105 atoms): 973 s on 16 vCPUs (AMD EPYC).", "r²SCAN+rVV10 single point on a slab in our DFT code, with a search for lower electronic states, 2 runs (96 to 105 atoms): 124 to 172 s each on 16 vCPUs (AMD EPYC).", "optB88-vdW single point on a slab in our DFT code, with a search for lower electronic states, 2 runs (96 to 105 atoms): 73 to 110 s each on 16 vCPUs (AMD EPYC, Intel Xeon).", "RPBE single point on a slab in our DFT code, with a search for lower electronic states, 2 runs (96 to 105 atoms): 91 to 140 s each on 16 vCPUs (Intel Xeon).", "rev-vdW-DF2 force constants of an adsorbate by finite differences in our DFT code, 2 runs (105 atoms): 338 to 1,461 s each on 16 vCPUs (AMD EPYC, Intel Xeon)."]}